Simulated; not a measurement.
{"formula": "NaTb(SO4)2·H2O", "space_group": "P3_121", "property": "phonon spectrum", "method": {"name": "harmonic phonons by finite displacements in r²SCAN", "program": "Our DFT code for the forces and phonopy 4.13 for the interpolation, with our own scripts for the force constants and sums", "known_error": "In our tests of r²SCAN, 11 of 136 crystals with a measured structure had an imaginary mode, and in 7 crystals whose lowest mode was at 20i to 73i cm⁻¹, VASP's lay within 9 cm⁻¹ of it."}, "notes": ["The force constants are from frozen waves at 4 distinct wavevectors, on a superlattice that is at least 13 Å across.", "The LO–TO splitting is from Born charges and ε∞ found by perturbation theory in our DFT code with r²SCAN.", "The optical frequencies at Γ are without the shift of the longitudinal modes.", "The zone's boundary is listed only where a wave doubles the cell.", "The dispersion's lines are in the reciprocal axes of the conventional cell, and run from Γ up to the wave that doubles the primitive cell. A point with * is interpolated, which is least sure for the lowest branches, and can make a real mode imaginary. At ζ = 0 the longitudinal modes have their shift for that direction. Only the lowest and the highest modes are listed, and … stands for the rest.", "A negative frequency is an imaginary one.", "Our tests of these vibrations against measurement had no crystal with a partly filled 4f shell in the core.", "The remaining notes are on the crystal's structure and ground state.", "Tb is calculated as trivalent, with its 4f electrons held in the core, so their moment and levels are left out. Its PAW file is pslibrary's, regenerated with an added f projector that was set by agreement with VASP.", "Tb's filled 4f level can really lie above the anions' bands, and narrow the gap greatly.", "The gap in r²SCAN is usually too narrow, unless a real 4f level lies inside it."], "caution": "Some of these results are doubtful; see the notes after them.", "values": {"has_imaginary_modes": true, "most_imaginary_frequency_cm-1": -145, "most_imaginary_at": "M", "highest_frequency_cm-1": 3805, "optical_frequencies_at_gamma_cm-1": [-143, -98, -98, 55, 58, 58, 69, 78, 78, 83, 104, 105, 105, 111, 117, 117, 125, 125, 134, 134, 134, 144, 144, 144, 146, 146, 157, 158, 158, 159, 166, 167, 174, 174, 183, 185, 185, 192, 195, 195, 195, 200, 200, 207, 207, 208, 215, 222, 222, 229, 229, 234, 237, 237, 240, 240, 241, 318, 318, 319, 336, 341, 341, 404, 406, 406, 420, 420, 427, 438, 438, 441, 445, 453, 453, 482, 484, 484, 497, 504, 504, 585, 585, 585, 596, 598, 598, 608, 608, 612, 613, 617, 617, 650, 661, 661, 670, 673, 673, 1006, 1006, 1008, 1008, 1009, 1014, 1096, 1096, 1096, 1100, 1102, 1102, 1118, 1133, 1134, 1134, 1143, 1143, 1144, 1166, 1166, 1166, 1228, 1228, 1598, 1598, 1605, 3726, 3729, 3729, 3800, 3802, 3802], "highest_longitudinal_frequency_at_gamma_cm-1": 3805, "frequencies_at_zone_boundary_cm-1": {"M": [-145, -106, -99, 34, 51, 66, 70, 74, 75, 86, 89, 90, 103, 106, 113, 115, 117, 123, 124, 125, 133, 134, 136, 141, 143, 147, 148, 154, 156, 158, 164, 168, 169, 170, 174, 175, 179, 179, 179, 186, 188, 194, 194, 199, 200, 204, 204, 208, 209, 210, 215, 216, 223, 224, 226, 229, 233, 234, 239, 240, 315, 316, 320, 339, 343, 350, 401, 405, 407, 420, 423, 430, 433, 435, 437, 441, 462, 463, 482, 488, 491, 491, 497, 504, 585, 594, 597, 599, 599, 604, 606, 608, 609, 609, 613, 620, 655, 659, 662, 666, 668, 671, 1006, 1007, 1008, 1008, 1009, 1010, 1087, 1092, 1096, 1104, 1105, 1115, 1124, 1126, 1133, 1140, 1150, 1156, 1157, 1158, 1173, 1191, 1223, 1235, 1598, 1600, 1607, 3727, 3730, 3733, 3801, 3801, 3803], "L": [-132, -131, -88, 42, 50, 63, 73, 77, 78, 82, 83, 92, 99, 114, 115, 117, 122, 126, 126, 128, 130, 131, 136, 139, 141, 143, 150, 151, 156, 160, 162, 167, 168, 169, 171, 175, 180, 180, 182, 186, 188, 190, 193, 196, 197, 202, 206, 209, 210, 212, 214, 215, 221, 227, 227, 230, 234, 234, 239, 245, 314, 318, 319, 340, 344, 349, 401, 405, 405, 424, 427, 428, 430, 434, 436, 446, 449, 469, 483, 486, 488, 496, 497, 501, 585, 592, 597, 599, 600, 603, 605, 607, 608, 609, 617, 617, 658, 661, 662, 666, 667, 669, 1006, 1007, 1008, 1008, 1010, 1010, 1086, 1093, 1097, 1103, 1104, 1116, 1127, 1130, 1134, 1136, 1141, 1148, 1158, 1159, 1178, 1201, 1219, 1235, 1596, 1605, 1605, 3728, 3728, 3734, 3801, 3802, 3802], "A": [-123, -123, -80, 37, 37, 39, 40, 58, 58, 69, 69, 72, 95, 95, 99, 115, 115, 115, 121, 121, 130, 130, 132, 132, 140, 141, 147, 147, 149, 153, 156, 158, 158, 167, 174, 174, 184, 184, 188, 190, 190, 193, 193, 199, 202, 204, 204, 212, 216, 220, 220, 221, 231, 231, 235, 239, 239, 241, 257, 257, 318, 319, 319, 340, 346, 346, 402, 408, 408, 420, 420, 424, 435, 442, 442, 448, 448, 455, 482, 482, 488, 502, 503, 503, 584, 584, 586, 595, 598, 598, 609, 609, 613, 614, 615, 615, 659, 666, 666, 672, 673, 673, 1005, 1006, 1008, 1008, 1012, 1012, 1097, 1097, 1098, 1099, 1103, 1103, 1127, 1127, 1138, 1139, 1147, 1147, 1150, 1150, 1178, 1221, 1236, 1236, 1595, 1603, 1603, 3727, 3727, 3730, 3801, 3803, 3803]}, "dispersion_cm-1": {"(ζ, 0, 0)": {"ζ = 0": [-143, -98, -98, 0, 0, 0, 55, 58, 58, 69, 78, 82, 83, 104, 105, 105, 111, "…", 3729, 3732, 3800, 3802, 3805], "ζ = 1/4*": [-144, -102, -99, 32, 42, 49, 63, 67, 69, 75, 81, 86, 92, 103, 106, "…", 3730, 3733, 3800, 3802, 3804], "ζ = 1/2": [-145, -106, -99, 34, 51, 66, 70, 74, 75, 86, 89, 90, 103, 106, 113, "…", 3731, 3733, 3801, 3801, 3803]}, "(ζ, ζ, 0)": {"ζ = 0": [-143, -98, -98, 0, 0, 0, 55, 58, 58, 69, 78, 82, 83, 104, 105, 105, 111, "…", 3729, 3732, 3800, 3802, 3805], "ζ = 1/3*": [-145, -103, -103, 51, 51, 72, 75, 76, 76, 88, 88, 92, 106, 110, 110, 115, 117, 117, 128, 128, 130, 137, 137, "…", 1607, 3727, 3732, 3732, 3801, 3802, 3802], "ζ = 1/2": [-145, -106, -99, 34, 51, 66, 70, 74, 75, 86, 89, 90, 103, 106, 113, "…", 3731, 3733, 3801, 3801, 3803]}, "(0, 0, ζ)": {"ζ = 0": [-133, -98, -98, 0, 0, 0, 58, 58, 58, 69, 78, 78, 83, 105, 105, 108, 111, 117, 117, 125, 125, 134, 134, 134, "…", 1605, 3726, 3729, 3729, 3802, 3802, 3803], "ζ = 1/4*": [-130, -112, -86, 19, 20, 35, 52, 53, 58, 65, 74, 80, 87, 100, 106, "…", 3728, 3729, 3802, 3802, 3803], "ζ = 1/2": [-123, -123, -80, 37, 37, 39, 40, 57, 57, 69, 69, 72, 95, 95, 99, 115, 115, 115, 121, 121, 130, 130, 132, 132, "…", 1603, 1603, 3727, 3727, 3730, 3801, 3803, 3803]}}, "density_of_states": {"bin_width_cm-1": 200, "percent_of_modes": [31, 16, 17, 10, 0, 16, 2, 1, 1, 0, 0, 0, 0, 0, 0, 0, 0, 0, 2, 2], "percent_imaginary": 2.2}, "mean_frequency_cm-1": null, "zero_point_energy_meV_per_atom": null, "vibrational_entropy_J_per_K_mol_atoms": null, "isochoric_heat_capacity_J_per_K_mol_atoms": null}, "structure": {"cell": {"a": 6.848, "c": 12.687}, "sites": [["Na", "3a", 0.4733, 0, "1/3"], ["Tb", "3b", 0.4369, 0, "5/6"], ["H", "6c", 0.0425, 0.9506, 0.5432], ["S", "6c", 0.014, 0.4567, 0.4074], ["O", "3b", 0.0878, 0, "5/6"], ["O", "6c", 0.126, 0.3846, 0.9947], ["O", "6c", 0.1274, 0.6209, 0.8503], ["O", "6c", 0.1332, 0.6485, 0.3339], ["O", "6c", 0.1725, 0.414, 0.4682]], "relaxed_in": "r²SCAN", "starting_structure": "a calculated one from the Materials Project"}, "ground_state": {"method": "r²SCAN", "program": "our DFT code", "energy_above_hull_meV_per_atom": 0, "magnetic_order_without_4f_moments": "none"}, "notes_on_the_results": {"notes": ["There are imaginary modes at 4 of the 4 wavevectors that were calculated. The lowest calculated mode is 145i cm⁻¹ at M. It has 49% of its kinetic energy on O and 48% on H. H moves furthest. So the crystal would distort at 0 K, unless zero-point motion prevents it. Heat can make such a structure stable, which harmonic phonons can't show.", "The sums over the modes don't count as values, since they need every mode to be real. With every imaginary mode, which is 2.2% of all, taken as a real one of the same size, the sums over the zone give a mean frequency of 627 cm⁻¹, a zero-point energy of 116.7 meV per atom, and at 298 K an entropy of 18.3 and a heat capacity of 16.0 J/(K·mol of atoms). The lowest gap in the spectrum runs from 266 to 314 cm⁻¹."]}, "run_times": {"this_property": ["Our DFT code, r²SCAN single point (45 atoms, 24 k-points): 58 s on 4 vCPUs (Intel Xeon).", "Our DFT code, r²SCAN single point, 209 runs: from 9 s (45 atoms, 24 k-points) to 54 s (90 atoms, 12 k-points) on 16 vCPUs, summing to 77 min.", "Our DFT code, r²SCAN DFPT permittivity and Born charges with their ground state (45 atoms, 36 k-points): 74 s on one H100 GPU.", "phonopy, phonon spectrum and thermal properties from given force constants (45 atoms): 16 s on 4 vCPUs (AMD EPYC).", "phonopy, phonon density of states from given force constants (45 atoms): 7 s on 4 vCPUs (AMD EPYC).", "phonopy, phonon dispersion from given force constants (45 atoms): 4 s on 4 vCPUs (AMD EPYC).", "Together these used 21 vCPU-hours and 74 s of an H100."]}}